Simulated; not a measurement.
{"formula": "PdCu14Zn", "space_group": "Amm2", "property": "orbital make-up of the electronic states", "method": {"name": "r²SCAN, with Löwdin's projections of the states", "program": "our DFT code", "known_error": "In our tests on 61 crystals, our DFT code and VASP agreed within 0.05 eV on a centre and 1 point on a share nine times in ten, but another choice of orbitals often changes a share by 10 to 60% of itself, and typically moves a centre by 0.1 eV, or by 0.3 for an early metal's d and 0.7 for a metal's p."}, "notes": ["Our DFT code projects the states on free atoms' orbitals, made orthogonal by Löwdin's method, and our own script averages over energy, so counts and shares are approximate.", "A shell's centre is the mean energy of the middle 80% of its filled states, over all its element's atoms, and its marks are the means around their 10% and 90% points. Its count includes its share of the bonds, so a formally empty shell has one too.", "In our tests against measurement (in arXiv:1505.05245 and arXiv:2007.11150), r²SCAN put the d states of Zn and Cd 1.6 to 3.2 eV too high.", "Energies are from the Fermi level, and states are counted down to −12 eV, or −17 for Zn 3d. A shell may have gaps between its marks, so its centre is a mean and needn't be a level. Weight in a distant band can pull a mark far out, and the centre too.", "Densities of states are of both spins, and are converged to about 5%, except beside narrow peaks and in dips. Those at the Fermi level are averaged over about 0.1 eV, so beside a steep edge they take in its tail."], "caution": "Some of these results are doubtful; see the notes after them.", "structure": {"cell": {"a": 8.377, "b": 5.08, "c": 8.883}, "sites": [["Pd", "2a", 0, 0, 0], ["Cu", "2b", 0.5, 0, 0.1714], ["Cu", "2b", 0.5, 0, 0.6698], ["Cu", "4c", 0.2503, 0, 0.3346], ["Cu", "4c", 0.2557, 0, 0.8335], ["Cu", "4d", 0, 0.2498, 0.75], ["Cu", "4e", 0.5, 0.2483, 0.4196], ["Cu", "8f", 0.2564, 0.2488, 0.5864], ["Zn", "2a", 0, 0, 0.501]], "relaxed_in": "r²SCAN", "starting_structure": "a calculated one from the Alexandria database"}, "values": {"filled_shells": {"Pd 4d": {"electrons_per_atom": 9.5, "centre_eV": -3.41, "lower_mark_eV": -5.4, "upper_mark_eV": -1.4}, "Cu 3d": {"electrons_per_atom": 9.8, "centre_eV": -2.93, "lower_mark_eV": -4.5, "upper_mark_eV": -1.7}, "Zn 3d": {"electrons_per_atom": 10.0, "centre_eV": -7.63, "lower_mark_eV": -7.8, "upper_mark_eV": -6.8}}, "states_at_the_fermi_level_per_eV_per_atom": 0.26, "mean_states_per_eV_per_atom_in_ranges_from_the_fermi_level": {"−1.5 to 0 eV": 0.44, "−0.3 to 0 eV": 0.31, "0 to 0.3 eV": 0.24, "0 to 1.5 eV": 0.26}, "shares_at_the_fermi_level_percent": {"Cu 3d": 30, "Pd 4d": 4, "the rest": 66}, "states_at_the_fermi_level_per_eV_per_atom_of_its_element": {"Pd 4d": 0.16, "Cu 3d": 0.091, "Zn 3d": 0.007}}, "ground_state": {"method": "r²SCAN", "program": "our DFT code", "energy_above_hull_meV_per_atom": 31, "magnetic_order": "none"}, "notes_on_the_results": {"notes": ["Within 1.5 eV of the Fermi level the density of states, per eV and atom and averaged over about 0.1 eV, is highest (1.51) at the lower end of that range. Within 1.5 eV of the Fermi level it is lowest (0.23) at +1.20 eV.", "The rest of the states lies in shells that aren't named, such as most elements' outer s, or in no orbital, as between the atoms. At the Fermi level it is so large that the named shells are a poor description. Most metals' empty p shells aren't projected on, so their neighbours' counts and shares take in part of that weight."]}, "run_times": {"this_property": ["Our DFT code, r²SCAN single point with density of states (16 atoms, 320 k-points, 1,800-point k-mesh for the density of states): 3.8 min on 16 vCPUs (Intel Xeon)."]}}